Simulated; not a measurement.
{"formula": "U2Co3BeSi4", "space_group": "P-4m2", "property": "orbital make-up of the electronic states", "method": {"name": "r²SCAN, with Löwdin's projections of the states", "program": "our DFT code", "known_error": "In our tests on 61 crystals, our DFT code and VASP agreed within 0.05 eV on a centre and 1 point on a share nine times in ten, but another choice of orbitals often changes a share by 10 to 60% of itself, and typically moves a centre by 0.1 eV, or by 0.3 for an early metal's d and 0.7 for a metal's p."}, "notes": ["Our DFT code projects the states on free atoms' orbitals, made orthogonal by Löwdin's method, and our own script averages over energy, so counts and shares are approximate.", "A shell's centre is the mean energy of the middle 80% of its filled states, over all its element's atoms, and its marks are the means around their 10% and 90% points. Its count includes its share of the bonds, so a formally empty shell has one too.", "Energies are from the Fermi level, and states are counted down to −12 eV, or −17 for U 6d and Si 3p. A shell may have gaps between its marks, so its centre is a mean and needn't be a level. Weight in a distant band can pull a mark far out, and the centre too.", "In reality the 5f states of U are much changed by spin–orbit coupling and by correlation, which are left out, so their figures are only a rough guide.", "Densities of states are of both spins, and are converged to about 5%, except beside narrow peaks and in dips. Those at the Fermi level are averaged over about 0.1 eV, so beside a steep edge they take in its tail.", "The rest of the states lies in shells that aren't named, such as most elements' outer s, or in no orbital, as between the atoms. Most metals' empty p shells aren't projected on, so their neighbours' counts and shares take in part of that weight.", "The d shell of U is wide enough to take in part of the neighbours' states, so its weight in the filled states and at the Fermi level can be too high.", "The remaining notes are on the crystal's structure and ground state.", "r²SCAN puts the magnetic metals Cr, Fe and Co too low in energy beside many of their compounds, so one that has been made can seem unstable, most of all where that element is among its competing phases.", "A partly filled 5f shell has several states in r²SCAN, and a calculation can end in one that is up to 0.1 eV per atom above the lowest, with another gap and another ranking of the magnetic orders. In our tests, r²SCAN's volumes for metals with moments on uranium ran from 4% too small to 7% too large.", "DFT can miss strong correlation in the 5f bands of uranium, so the real states at the Fermi level may be quite different.", "r²SCAN can give a metal moments that are too large, or that the real one lacks, and can choose the wrong order."], "caution": "The crystal's structure or ground state is in some doubt; see the notes after the results.", "values": {"filled_shells": {"U 6d": {"electrons_per_atom": 3.1, "centre_eV": -3.35, "lower_mark_eV": -8.5, "upper_mark_eV": -0.6}, "U 5f": {"electrons_per_atom": 2.8, "centre_eV": -0.86, "lower_mark_eV": -2.8, "upper_mark_eV": -0.2}, "Co 3d": {"electrons_per_atom": 7.9, "centre_eV": -1.98, "lower_mark_eV": -3.9, "upper_mark_eV": -0.7}, "Si 3p": {"electrons_per_atom": 2.7, "centre_eV": -3.6, "lower_mark_eV": -6.8, "upper_mark_eV": -1.0}}, "states_at_the_fermi_level_per_eV_per_atom": 0.59, "mean_states_per_eV_per_atom_in_ranges_from_the_fermi_level": {"−1.5 to 0 eV": 1.1, "−0.3 to 0 eV": 0.79, "0 to 0.3 eV": 0.59, "0 to 1.5 eV": 1.21}, "shares_at_the_fermi_level_percent": {"U 5f": 48, "Co 3d": 24, "U 6d": 11, "Si 3p": 10, "the rest": 7}, "states_at_the_fermi_level_per_eV_per_atom_of_its_element": {"U 6d": 0.32, "U 5f": 1.44, "Co 3d": 0.48, "Si 3p": 0.14}}, "structure": {"cell": {"a": 3.904, "c": 9.427}, "sites": [["U", "2g", 0, 0.5, 0.2492], ["Co", "1a", 0, 0, 0], ["Co", "2g", 0, 0.5, 0.6285], ["Be", "1b", 0.5, 0.5, 0], ["Si", "1c", 0.5, 0.5, 0.5], ["Si", "1d", 0, 0, 0.5], ["Si", "2g", 0, 0.5, 0.8689]], "relaxed_in": "r²SCAN", "starting_structure": "a calculated one from the Alexandria database"}, "ground_state": {"method": "r²SCAN", "program": "our DFT code", "energy_above_hull_meV_per_atom": 56, "magnetic_order": "antiferromagnetic"}, "notes_on_the_results": {"notes": ["Within 1.5 eV of the Fermi level the density of states, per eV and atom and averaged over about 0.1 eV, is highest (2.41) at +1.35 eV. Within 1.5 eV of the Fermi level it is lowest (0.59) at +0.05 eV.", "The remaining notes are on the crystal's structure and ground state.", "The ground state's moments on uranium are the spins alone, without the orbital moments that spin–orbit coupling brings. The real moments on uranium, and their order, may be quite different, and in many such metals they vanish.", "In its magnetic order, a distortion strains the crystal by up to 0.5% and shifts atoms by up to 0.04 Å, which is averaged out in the structure that is given."]}, "run_times": {"this_property": ["Our DFT code, r²SCAN single point with density of states (20 atoms, 180 k-points, 1,071-point k-mesh for the density of states, spin-polarised): 2.4 min on 16 vCPUs (AMD EPYC)."]}}